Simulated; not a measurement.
{"formula": "Cs2LaInCl6", "space_group": "P2_1/c", "property": "electric field gradients and quadrupole couplings", "method": {"name": "r²SCAN+rVV10", "program": "dft", "known_error": "In our tests on 74 crystals, 83 quadrupole couplings of various elements lay typically 10% from the measured ones, and within 25% four times in five, though small ones can be far off."}, "notes": ["The gradients are for atoms at rest. Vzz is the tensor's principal value of largest size. A coupling is the size of eQVzz/h, for the isotope's tabulated quadrupole moment Q (Stone, IAEA, INDC(NDS)-0833, 2021). A site's number counts its element's sites in the structure's order.", "Spin–orbit coupling is left out, which can move the gradients at and beside In. In our tests it moved some heavy elements' by next to nothing, and Bi's in Bi₂Se₃ by over half.", "The remaining notes are on the crystal's structure and ground state.", "The gap of a halide in r²SCAN+rVV10 is typically 25 to 35% too narrow, by our tests."], "caution": "Some of these results are doubtful; see the notes after them.", "structure": {"cell": {"a": 7.533, "b": 8.418, "c": 13.458, "beta": 122.39}, "sites": [["Cs", "4e", 0.2805, 0.0776, 0.7467], ["La", "2a", 0, 0, 0], ["In", "2d", 0.5, 0, 0.5], ["Cl", "4e", 0.1524, 0.0235, 0.2386], ["Cl", "4e", 0.2143, 0.7131, 0.0439], ["Cl", "4e", 0.3474, 0.1732, 0.0393]], "relaxed_in": "r²SCAN+rVV10", "starting_structure": "a calculated one from the Alexandria database"}, "values": {"sites": {"Cs": {"Vzz_1e21_V_per_m2": 2.17, "asymmetry": 0.95, "isotope": "133Cs", "quadrupole_coupling_size_MHz": 0.18, "highest_NQR_line_MHz": 0.035}, "La": {"Vzz_1e21_V_per_m2": 2.1, "asymmetry": 0.41, "isotope": "139La", "quadrupole_coupling_size_MHz": 10.5, "highest_NQR_line_MHz": 2.2}, "In": {"Vzz_1e21_V_per_m2": 1.41, "asymmetry": 0.21, "isotope": "115In", "quadrupole_coupling_size_MHz": 26.4, "highest_NQR_line_MHz": 4.38}, "Cl1": {"Vzz_1e21_V_per_m2": 2.84, "asymmetry": 0.45, "Vzz_axis": "towards a neighbouring In", "isotope": "35Cl", "quadrupole_coupling_size_MHz": 5.61, "highest_NQR_line_MHz": 2.9}, "Cl2": {"Vzz_1e21_V_per_m2": 2.88, "asymmetry": 0.35, "Vzz_axis": "towards a neighbouring La", "isotope": "35Cl", "quadrupole_coupling_size_MHz": 5.69, "highest_NQR_line_MHz": 2.9}, "Cl3": {"Vzz_1e21_V_per_m2": 2.69, "asymmetry": 0.31, "Vzz_axis": "at 21° to its shortest bond (to La)", "isotope": "35Cl", "quadrupole_coupling_size_MHz": 5.31, "highest_NQR_line_MHz": 2.7}}}, "ground_state": {"method": "r²SCAN+rVV10", "program": "dft", "energy_above_hull_meV_per_atom": 64, "magnetic_order": "none"}, "notes_on_the_results": {"notes": ["By Löwdin's projections, Cl1's p orbital along the axis of Vzz holds 1.76 electrons, and the two across it 1.85 each on average; Cl2's p orbital along the axis of Vzz holds 1.76 electrons, and the two across it 1.85 each on average; Cl3's p orbital along the axis of Vzz holds 1.77 electrons, and the two across it 1.84 each on average. These counts move charge from anions to cations, so they compare only between sites with like neighbours, and to about 0.03 electron. In our tests an imbalance of under 0.2 electron followed the gradient poorly.", "Where the asymmetry is near 1, Vzz's sign and axis say little."]}, "run_times": {"this_property": ["r²SCAN+rVV10 single point with electric field gradients (20 atoms, 60 k-points): 19 s on 16 vCPUs (Intel Xeon).", "r²SCAN+rVV10 single point (20 atoms, 60 k-points): 34 s on 16 vCPUs (Intel Xeon).", "Together these used 14 vCPU-minutes."]}}